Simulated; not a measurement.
{"material": "AlN with Sr on 4.17% of the cation sites and Si on 4.17% of the cation sites, stress-free", "series": ["AlN with 2 X on cation sites and 2 Si on cation sites, in a cell of 48 formula units, stress-free: the element X changes", "AlN with 2 Sr on cation sites and 2 X on cation sites, in a cell of 48 formula units, stress-free: the element X changes", "AlN with n Sr on cation sites and n Si on cation sites, in a cell of 48 formula units, stress-free: the number n changes"], "method": "Plane-wave PAW DFT in our DFT code, with static nuclei, in a neutral periodic cell of 48 formula units, Al44Sr2Si2N48. Structures were searched with the learned potential PET-MAD, which also proposed the steps, and relaxed on r²SCAN+rVV10's forces at the k-point (¼, ¼, ¼). Values in r²SCAN, PBEsol and LDA are each relaxed again in that functional, on its own lattice, and HSE06's are single points on the r²SCAN+rVV10 structures. Energies, gaps and charges are taken on four k-points that include Γ, after a search for lower electronic states, which also tries spin in the main method, and in the others if the gap is narrow. A gap is between the last filled and the first empty level there, a defect's included. The smooth cutoff is centred at 570 eV, or 510 eV in HSE06. The cell's size and c/a are free, and it keeps its hexagonal or cubic shape. The cations are in one fixed quasi-random arrangement. Coordinations are Hoppe's effective ones, with their weighted bond lengths. The layered structure is the wurtzite's own cell, relaxed with each column's mean buckling held at zero, so it needn't be a minimum. Rock salt and zinc blende have a quasi-random arrangement of their own. Two cells' levels are lined up by the mean electrostatic potential at their N atoms. There is no vibrational, surface or interface energy.", "known_errors": ["The checks against measurements give mean differences, for r²SCAN+rVV10 unless another method is named. Our marks were set beforehand. A value's is in brackets, and changes between compositions or stresses have to be within 50% of their size, with 80% going the right way.", "The lattice constant a, against AlScN and GaScN films: 0.8% off on 13 values (mark 1%); the changes are 31% off; 9 of 9 go the right way. This met our marks.", "The ratio c/a, against AlScN, AlBN, GaScN and ZnMgO films: 0.9% off on 20 values (mark 1.5%); the changes are 33% off; 12 of 12 go the right way. This met our marks.", "The HSE06 gap, against AlScN, AlBN, AlYN and ZnMgO films: 12% off on 13 values (mark 10%); the changes are 39% off; 7 of 8 go the right way. This missed our marks.", "The dopant's share past which rock salt is lower than wurtzite, against where it first appears in films: 33% off on 4 values (mark 25%). This missed our marks. It's 49% against 35 to 40% in AlScN, 37% against 58% in ZnMgO, and 19% against 30% in AlCrN.", "Other dopants weren't checked, nor the effects of vacancies or strain.", "VASP's r²SCAN+rVV10 differs by 1% on 7 energies (of 339 meV per formula unit on average).", "In undoped crystals, on 33 energies (of 350 meV per formula unit on average), the differences from the RPA are 3% for r²SCAN+rVV10, 5% for r²SCAN, 9% for PBEsol, 6% for LDA and 4% for HSE06.", "A doped cell's stress-free phases are searched twice, the second time harder. So a lower form may remain.", "Another quasi-random arrangement of the dopants changed 36 energies between phases by 5% on average, and 27 meV per formula unit at most."], "energy_over_the_wurtzite_phase_meV_per_formula_unit": {"layered hexagonal (held flat)": {"r²SCAN+rVV10": 285.5, "r²SCAN": 294.9, "PBEsol": 241.4, "LDA": 240.9, "HSE06": 281.0, "methods_agree_on_the_sign": "yes"}, "rock salt": {"r²SCAN+rVV10": 422.4, "r²SCAN": 463.3, "PBEsol": 316.4, "LDA": 307.2, "HSE06": 412.0, "methods_agree_on_the_sign": "yes"}, "zinc blende": {"r²SCAN+rVV10": 66.6, "r²SCAN": 66.8, "PBEsol": 61.6, "LDA": 62.5, "HSE06": 70.3, "methods_agree_on_the_sign": "yes"}}, "lowest_of_these": {"r²SCAN+rVV10": "wurtzite", "r²SCAN": "wurtzite", "PBEsol": "wurtzite", "LDA": "wurtzite", "HSE06": "wurtzite"}, "changes": {"from": "AlN, stress-free", "the layered hexagonal (held flat) phase's energy over the wurtzite phase's, in meV per formula unit": {"r²SCAN+rVV10": 68.1, "r²SCAN": 67.5, "PBEsol": 56.7, "LDA": 59.7, "HSE06": 65.1, "methods_agree_on_the_sign": "yes"}, "the rock salt phase's energy over the wurtzite phase's, in meV per formula unit": {"r²SCAN+rVV10": 121.5, "r²SCAN": 121.1, "PBEsol": 107.7, "LDA": 113.2, "HSE06": 121.6, "methods_agree_on_the_sign": "yes"}, "the zinc blende phase's energy over the wurtzite phase's, in meV per formula unit": {"r²SCAN+rVV10": 18.7, "r²SCAN": 18.5, "PBEsol": 17.1, "LDA": 17.4, "HSE06": 18.0, "methods_agree_on_the_sign": "yes"}, "the wurtzite phase's gap, in eV": {"r²SCAN+rVV10": -1.01, "r²SCAN": -1.0, "PBEsol": -0.91, "LDA": -0.96, "HSE06": -0.95, "methods_agree_on_the_sign": "yes"}, "the wurtzite phase's last filled and first empty levels, in eV": {"HSE06": [0.68, -0.27]}}, "phases": {"wurtzite": {"search": "PET-MAD relaxed 51 starts, of which 51 kept this phase, and r²SCAN+rVV10 refined 2.", "r²SCAN+rVV10": {"a_A": 3.129, "c_A": 5.018, "c_over_a": 1.604, "mean_u": 0.3818, "least_and_most_buckling_of_a_column_A": [0.29, 0.72], "volume_per_cation_site_A3": 21.28, "by_element": {"Al": {"coordination": 4.0, "bond_A": 1.895, "bader_charge_e": 2.5}, "Sr": {"coordination": 4.0, "bond_A": 2.334, "bader_charge_e": 1.4}, "Si": {"coordination": 4.0, "bond_A": 1.776, "bader_charge_e": 3.15}, "N": {"coordination": 3.8, "bond_A": 1.888, "bader_charge_e": -2.48}}}, "r²SCAN": {"a_A": 3.133, "c_A": 5.025}, "PBEsol": {"a_A": 3.138, "c_A": 5.027}, "LDA": {"a_A": 3.113, "c_A": 4.987}, "gap_eV": {"r²SCAN+rVV10": 3.88, "r²SCAN": 3.9, "PBEsol": 3.2, "LDA": 3.46, "HSE06": 4.68}}, "layered hexagonal (held flat)": {"r²SCAN+rVV10": {"a_A": 3.32, "c_A": 4.205, "c_over_a": 1.266, "mean_u": 0.5, "least_and_most_buckling_of_a_column_A": [0.0, 0.0], "volume_per_cation_site_A3": 20.07, "by_element": {"Al": {"coordination": 4.5, "bond_A": 1.949, "bader_charge_e": 2.52}, "Sr": {"coordination": 5.0, "bond_A": 2.282, "bader_charge_e": 1.35}, "Si": {"coordination": 4.6, "bond_A": 1.863, "bader_charge_e": 3.12}, "N": {"coordination": 4.4, "bond_A": 1.945, "bader_charge_e": -2.5}}}, "r²SCAN": {"a_A": 3.324, "c_A": 4.212}, "PBEsol": {"a_A": 3.332, "c_A": 4.206}, "LDA": {"a_A": 3.307, "c_A": 4.166}, "gap_eV": {"r²SCAN+rVV10": 3.46, "r²SCAN": 3.47, "PBEsol": 2.84, "LDA": 3.05, "HSE06": 4.18}, "last_filled_and_first_empty_levels'_shifts_from_the_wurtzite_phase_eV": {"HSE06": [0.59, 0.09]}}, "rock salt": {"search": "PET-MAD relaxed 51 starts, of which 51 kept this phase, and r²SCAN+rVV10 refined 2.", "r²SCAN+rVV10": {"a_A": 4.094, "volume_per_cation_site_A3": 17.15, "by_element": {"Al": {"coordination": 5.8, "bond_A": 2.028, "bader_charge_e": 2.54}, "Si": {"coordination": 6.0, "bond_A": 1.954, "bader_charge_e": 3.12}, "Sr": {"coordination": 6.0, "bond_A": 2.289, "bader_charge_e": 1.35}, "N": {"coordination": 5.7, "bond_A": 2.026, "bader_charge_e": -2.51}}}, "r²SCAN": {"a_A": 4.099}, "PBEsol": {"a_A": 4.103}, "LDA": {"a_A": 4.068}, "gap_eV": {"r²SCAN+rVV10": 4.13, "r²SCAN": 4.13, "PBEsol": 3.34, "LDA": 3.42, "HSE06": 4.86}, "last_filled_and_first_empty_levels'_shifts_from_the_wurtzite_phase_eV": {"HSE06": [0.41, 0.59]}}, "zinc blende": {"search": "PET-MAD relaxed 51 starts, of which 51 kept this phase, and r²SCAN+rVV10 refined 2.", "r²SCAN+rVV10": {"a_A": 4.403, "volume_per_cation_site_A3": 21.34, "by_element": {"Al": {"coordination": 4.0, "bond_A": 1.896, "bader_charge_e": 2.49}, "Si": {"coordination": 4.0, "bond_A": 1.78, "bader_charge_e": 3.13}, "Sr": {"coordination": 4.0, "bond_A": 2.308, "bader_charge_e": 1.37}, "N": {"coordination": 3.8, "bond_A": 1.889, "bader_charge_e": -2.47}}}, "r²SCAN": {"a_A": 4.409}, "PBEsol": {"a_A": 4.413}, "LDA": {"a_A": 4.378}, "gap_eV": {"r²SCAN+rVV10": 2.31, "r²SCAN": 2.36, "PBEsol": 1.76, "LDA": 1.76, "HSE06": 3.0}, "last_filled_and_first_empty_levels'_shifts_from_the_wurtzite_phase_eV": {"HSE06": [0.69, -0.98]}}}, "r²SCAN+rVV10_structure_of_the_wurtzite_phase": {"cell_A": [[9.388, 0.0, 0.0], [0.0, 10.84, 0.0], [0.0, 0.0, 10.037]], "fractional_positions": {"Al": "0.9971 0.0015 0.0025; 0.1650 0.2526 0.9990; 0.9992 0.1676 0.2492; 0.1647 0.4164 0.2500; 0.9987 0.9984 0.4974; 0.1670 0.2575 0.4978; 0.9998 0.1678 0.7483; 0.1627 0.4186 0.7463; 0.0003 0.4996 0.9979; 0.1651 0.7469 0.0011; 0.0001 0.6643 0.2512; 0.1634 0.9151 0.2452; 0.9960 0.5006 0.5029; 0.1584 0.7480 0.4994; 0.9990 0.6663 0.7490; 0.1592 0.9146 0.7638; 0.3332 0.9978 0.9869; 0.5035 0.2494 0.0122; 0.3310 0.1696 0.2430; 0.4977 0.4188 0.2401; 0.4970 0.2512 0.4912; 0.3328 0.1617 0.7616; 0.3316 0.5013 0.0093; 0.5033 0.7442 0.9991; 0.3322 0.6661 0.2509; 0.5051 0.9157 0.2444; 0.5059 0.7468 0.4973; 0.3279 0.6723 0.7453; 0.5043 0.9117 0.7627; 0.6695 0.0002 0.0008; 0.8321 0.2495 0.9971; 0.6693 0.1652 0.2513; 0.8374 0.4156 0.2503; 0.6698 0.9962 0.4986; 0.8327 0.2479 0.5002; 0.6639 0.1576 0.7448; 0.8363 0.4185 0.7480; 0.6716 0.5028 0.0083; 0.8329 0.7504 0.9977; 0.8324 0.9187 0.2524; 0.6733 0.5022 0.4950; 0.8357 0.7528 0.4990; 0.6741 0.6698 0.7470; 0.8367 0.9175 0.7495", "Sr": "0.3361 0.0058 0.5129; 0.4992 0.4132 0.7529", "Si": "0.3266 0.5056 0.4969; 0.6692 0.6679 0.2524", "N": "0.9960 0.0016 0.1898; 0.1613 0.2529 0.1862; 0.0016 0.1685 0.4407; 0.1691 0.4277 0.4406; 0.0020 0.0021 0.6901; 0.1692 0.2503 0.6905; 0.9998 0.1673 0.9385; 0.1695 0.4193 0.9372; 0.9998 0.4999 0.1884; 0.1665 0.7457 0.1892; 0.9950 0.6620 0.4401; 0.1402 0.9010 0.4271; 0.9999 0.4996 0.6914; 0.1619 0.7546 0.6906; 0.9982 0.6657 0.9404; 0.1579 0.9123 0.9522; 0.3342 0.9979 0.1893; 0.5054 0.2487 0.1980; 0.3281 0.2010 0.4207; 0.4915 0.4294 0.4466; 0.3310 0.9920 0.7500; 0.4940 0.2119 0.6717; 0.3353 0.1736 0.9503; 0.5031 0.4194 0.9886; 0.3274 0.5023 0.1969; 0.5103 0.7393 0.1916; 0.3329 0.6620 0.4407; 0.5283 0.8995 0.4257; 0.3030 0.5172 0.6664; 0.5014 0.7480 0.6886; 0.3339 0.6650 0.9381; 0.5077 0.9100 0.9516; 0.6704 0.0012 0.1879; 0.8322 0.2515 0.1879; 0.6680 0.1654 0.4391; 0.8356 0.4126 0.4374; 0.6681 0.9916 0.6908; 0.8302 0.2498 0.6907; 0.6647 0.1665 0.9376; 0.8323 0.4169 0.9406; 0.6730 0.5121 0.2010; 0.8244 0.7463 0.1930; 0.6718 0.6657 0.4280; 0.8344 0.9174 0.4402; 0.6972 0.5165 0.6750; 0.8377 0.7544 0.6885; 0.6694 0.6647 0.9381; 0.8341 0.9162 0.9403"}}, "run_times": ["one phase's search with PET-MAD, and its r²SCAN+rVV10 relaxations in our DFT code, 6 runs (96 atoms): 109 to 276 s each on 8 vCPUs (AMD EPYC 9755, Intel Xeon).", "one route's r²SCAN+rVV10 relaxations and elastic bands in our DFT code, with starts and steps from PET-MAD (96 atoms): 788 s on 8 vCPUs (AMD EPYC 9755).", "r²SCAN+rVV10 single points in our DFT code, with a search for lower electronic states and Bader charges (96 atoms): 334 s on 8 vCPUs (AMD EPYC 9755).", "the phases, bands and saddle relaxed again in r²SCAN, in our DFT code, with steps from PET-MAD (96 atoms): 293 s on 8 vCPUs (AMD EPYC 9755).", "r²SCAN single points in our DFT code, with a search for lower electronic states (96 atoms): 73 s on 8 vCPUs (AMD EPYC 9755).", "the phases, bands and saddle relaxed again in PBEsol, in our DFT code, with steps from PET-MAD (96 atoms): 460 s on 8 vCPUs (AMD EPYC 9755).", "PBEsol single points in our DFT code, with a search for lower electronic states (96 atoms): 58 s on 8 vCPUs (AMD EPYC 9755).", "the phases, bands and saddle relaxed again in LDA, in our DFT code, with steps from PET-MAD (96 atoms): 397 s on 8 vCPUs (AMD EPYC 9755).", "LDA single points in our DFT code, with a search for lower electronic states (96 atoms): 60 s on 8 vCPUs (AMD EPYC 9755).", "HSE06 single points in our DFT code, with a search for lower electronic states (96 atoms): 30 s on one H100."]}